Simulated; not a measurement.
{"material": "amorphous In₆₀Zn₂₅W₁₅ oxide", "family": "amorphous oxide semiconductors", "design": {"base": "In", "second": "Zn", "second_percent": 25, "third": "W", "third_percent": 15, "fourth": null, "fourth_percent": 0}, "nominal_atomic_percent": {"In": 23.08, "O": 61.54, "W": 5.77, "Zn": 9.62}, "method": "One cell of this glass, which learned potentials quenched from the melt and DFT then relaxed. One cell's values scatter about the glass's. Springs kept the hot anions from pairing. So fast a quench leaves more disorder than a real glass has, and the composition may really crystallise or unmix. VASP then calculated the cells in r²SCAN+rVV10 at one k-point, without spin. A cell counts as relaxed if no force is over 0.15 eV/Å. A learned potential proposes how the ions follow a strain or a field, and directions in which it slides are pinned. That can leave one cell's modulus a fifth too high. The moduli are Voigt's averages, an upper bound. Neighbours are counted within 1.32 times the cation's usual distance to its three nearest anions, and their means are over the cations. The mean bond length averages each kind of bond's median. The formation energy is from the elements' crystals and molecules, whose runs had their own cutoff and k-meshes, with no correction. The electrons' responses are plain r²SCAN's. ε∞ is from our DFT code, by perturbation theory on a 3×3×3 mesh, with the cells as VASP had relaxed them. The ions' part of κ is VASP's, with Born charges from a finite field at one k-point. The spectrum is VASP's, of independent electrons on a 3×3×3 mesh, with the empty bands raised by HSE06's shift. Tauc's line is fitted where α is 30,000 to 200,000 per cm, and no gap is given where it ends well below the cells' lowest transitions. The index is at 633 nm, from our DFT code's ε∞, with that spectrum's dispersion.", "check_against_measurements": {"summary": "Against measurements on dense films and bulk glasses of oxides and oxynitrides, this method's mean error, and its root-mean-square error in a change, were: density 1% low and 5% (45 cases); Young's modulus 18% low and 21% (29 cases); index 1% high and 3% (34 cases); dielectric constant κ 3% low and 37% (76 cases); Tauc gap 13% low and 23% (31 cases, and 1 with no value). Over amorphous materials of all sorts, they were 1% high and 2% for 50 bond lengths, and 1% high and 13% for 53 coordination numbers. No formation energy or thermal conductivity was compared. Those cases had ε∞ from VASP's finite field at one k-point, so the index and κ with our DFT code's ε∞ haven't been compared with measurements.", "properties": {"density": {"bar": "met", "least_change_taken_as_resolved": "12%"}, "Young's modulus": {"bar": "missed, with an error in a change of 21% (23% among films), against a bar of 11% and 64% for predicting no change", "least_change_taken_as_resolved": "26%"}, "refractive index": {"bar": "missed, with an error in a change of 4.1% among films, against a bar of 3.5% and 19% for predicting no change", "least_change_taken_as_resolved": "7%"}, "dielectric constant κ": {"bar": "missed, with an error in a change of 37% (45% among films), against a bar of 15% and 90% for predicting no change", "least_change_taken_as_resolved": "57%"}, "mean bond length": {"bar": "missed, with an error in a change of 2.7% among films, against a bar of 2% and 22% for predicting no change", "least_change_taken_as_resolved": "4%"}, "mean coordination number": {"bar": "missed, with an error in a change of 13% (15% among films), against a bar of 10% and 69% for predicting no change", "least_change_taken_as_resolved": "17%"}}}, "atoms_in_the_cell": {"In": 24, "O": 64, "W": 6, "Zn": 10}, "density_g_per_cm3": 6.791, "youngs_modulus_gpa": 104.942, "mean_coordination": 5.375, "mean_bond_length_angstrom": 2.089, "formation_energy_ev_per_atom": -1.85, "static_dielectric_constant": 16.611, "refractive_index": 2.148, "tauc_gap_ev": 3.037, "bulk_modulus_gpa": 93.747, "shear_modulus_gpa": 39.949, "electronic_dielectric_constant": 4.38, "hse06_gap_between_levels_at_gamma_ev": 2.833, "failures": [], "structure_from_the_learned_potential": {"cubic_cell_side_angstrom": 11.145, "positions_angstrom": {"In": [[7.077, 0.413, 8.42], [0.792, 4.852, 7.762], [3.89, 5.778, 9.038], [8.795, 5.718, 10.214], [0.181, 7.737, 8.838], [10.004, 2.624, 9.033], [1.531, 0.367, 2.593], [4.634, 0.487, 10.578], [5.903, 5.993, 0.96], [0.014, 8.45, 1.066], [0.93, 10.927, 10.132], [6.319, 2.663, 5.202], [3.021, 8.079, 0.195], [6.08, 6.192, 5.992], [3.408, 3.44, 2.137], [0.701, 5.344, 0.304], [10.401, 2.567, 0.938], [0.591, 3.191, 4.304], [8.742, 5.065, 6.955], [6.353, 2.401, 1.292], [4.003, 1.1, 4.333], [2.505, 2.909, 10.159], [1.302, 1.304, 7.082], [5.6, 8.666, 9.585]], "O": [[7.423, 7.45, 9.462], [8.354, 1.523, 1.409], [0.873, 10.325, 4.189], [3.84, 7.83, 8.467], [6.016, 11.105, 1.379], [10.842, 1.823, 2.795], [9.842, 4.376, 4.443], [6.372, 4.125, 10.989], [1.322, 8.79, 10.269], [8.3, 6.655, 3.532], [4.216, 2.229, 0.642], [10.198, 5.972, 8.335], [0.007, 1.577, 5.506], [4.732, 5.643, 4.405], [7.807, 10.099, 6.94], [3.604, 5.582, 6.91], [10.34, 4.858, 1.907], [6.027, 9.73, 3.77], [1.626, 6.958, 1.341], [5.151, 10.611, 8.606], [0.498, 10.864, 8.092], [3.67, 10.852, 2.775], [2.79, 9.521, 6.474], [7.291, 10.213, 10.1], [10.498, 6.941, 10.826], [1.532, 7.039, 7.448], [4.923, 7.878, 6.144], [8.081, 4.109, 8.946], [10.561, 1.215, 10.526], [2.325, 2.062, 3.417], [2.606, 6.993, 4.98], [7.173, 4.448, 5.653], [3.775, 8.332, 2.261], [1.925, 5.212, 9.651], [9.699, 8.965, 8.76], [1.539, 4.239, 5.931], [8.059, 1.493, 4.868], [9.001, 1.148, 7.934], [4.142, 5.343, 1.749], [7.999, 6.083, 1.017], [2.696, 0.851, 9.859], [4.167, 3.295, 5.469], [5.896, 5.219, 8.251], [6.34, 1.761, 10.107], [10.698, 8.035, 3.167], [10.199, 4.052, 10.603], [1.064, 2.826, 8.552], [4.68, 6.909, 10.659], [3.042, 1.029, 6.186], [9.103, 9.217, 1.01], [7.951, 6.881, 6.462], [7.663, 3.867, 2.644], [6.257, 8.232, 1.572], [2.284, 4.675, 3.599], [1.53, 3.435, 0.818], [4.265, 3.629, 9.27], [10.369, 8.905, 6.035], [0.852, 10.394, 1.089], [4.401, 9.636, 0.042], [10.104, 3.573, 7.111], [5.308, 2.473, 3.213], [9.091, 10.345, 3.88], [5.583, 0.629, 5.633], [6.372, 2.453, 7.691]], "W": [[3.314, 4.832, 5.236], [6.183, 3.593, 9.115], [5.146, 9.643, 2.242], [10.534, 9.371, 4.351], [3.124, 7.815, 6.578], [8.927, 5.047, 3.023]], "Zn": [[4.206, 10.985, 7.03], [8.161, 8.29, 7.642], [9.014, 1.183, 3.25], [9.39, 1.998, 6.147], [9.83, 10.49, 7.534], [8.12, 7.877, 2.003], [3.029, 6.61, 2.899], [7.948, 10.933, 0.644], [7.161, 10.682, 5.195], [8.606, 8.769, 10.329]]}}, "structure_relaxed_by_dft": {"cubic_cell_side_angstrom": 11.062, "positions_angstrom": {"In": [[7.011, 0.418, 8.341], [0.769, 4.852, 7.688], [3.876, 5.755, 8.951], [8.738, 5.673, 10.174], [0.208, 7.714, 8.709], [9.919, 2.626, 8.951], [1.464, 0.353, 2.622], [4.546, 0.493, 10.479], [5.842, 5.975, 0.936], [11.043, 8.379, 1.117], [0.896, 10.816, 10.041], [6.281, 2.657, 5.262], [2.975, 8.024, 0.26], [6.335, 6.429, 5.182], [3.366, 3.411, 2.134], [0.694, 5.32, 0.329], [10.303, 2.555, 0.938], [0.576, 3.218, 4.263], [8.586, 5.051, 6.929], [6.284, 2.344, 1.31], [3.981, 1.109, 4.328], [2.465, 2.907, 10.091], [1.293, 1.321, 7.04], [5.595, 8.623, 9.586]], "O": [[7.41, 7.353, 9.495], [8.308, 1.52, 1.397], [0.828, 10.042, 4.074], [3.974, 7.806, 8.273], [5.988, 11.048, 1.402], [10.749, 1.797, 2.787], [9.795, 4.51, 4.408], [6.355, 4.082, 10.995], [1.362, 8.709, 10.154], [7.842, 6.593, 3.58], [4.142, 2.191, 0.638], [10.097, 5.969, 8.266], [0.032, 1.554, 5.427], [4.69, 5.562, 4.189], [7.739, 9.999, 6.922], [3.691, 5.568, 6.839], [10.237, 4.834, 1.899], [6.056, 9.568, 3.736], [1.563, 6.931, 1.412], [5.097, 10.535, 8.574], [0.506, 10.754, 7.992], [3.652, 10.741, 2.793], [2.807, 9.452, 6.328], [7.241, 10.108, 10.018], [10.407, 6.929, 10.763], [1.596, 6.968, 7.382], [4.937, 7.829, 5.823], [8.058, 4.033, 8.911], [10.472, 1.198, 10.443], [2.296, 2.023, 3.416], [2.574, 6.861, 4.939], [7.116, 4.489, 5.531], [3.767, 8.237, 2.287], [1.924, 5.201, 9.605], [9.643, 8.934, 8.752], [1.586, 4.184, 5.906], [7.985, 1.482, 4.841], [8.934, 1.147, 7.864], [4.033, 5.303, 1.604], [7.979, 6.026, 1.119], [2.63, 0.851, 9.739], [4.183, 3.282, 5.456], [5.905, 5.219, 8.406], [6.295, 1.728, 10.055], [10.354, 7.779, 3.166], [10.146, 4.045, 10.522], [1.03, 2.845, 8.493], [4.616, 6.912, 10.559], [3.042, 1.06, 6.178], [9.041, 9.217, 1.08], [7.917, 6.905, 6.391], [7.69, 3.76, 2.688], [6.205, 8.169, 1.464], [2.242, 4.617, 3.568], [1.485, 3.394, 0.839], [4.23, 3.573, 9.192], [10.312, 8.722, 6.057], [0.877, 10.279, 1.086], [4.343, 9.597, 0.103], [10.015, 3.59, 7.015], [5.269, 2.477, 3.201], [8.979, 10.21, 3.957], [5.555, 0.582, 5.611], [6.344, 2.451, 7.607]], "W": [[3.32, 4.819, 5.209], [6.149, 3.558, 9.093], [5.103, 9.578, 2.233], [10.384, 9.15, 4.357], [3.222, 7.76, 6.48], [8.8, 5.077, 2.992]], "Zn": [[4.168, 10.868, 6.983], [8.078, 8.211, 7.68], [8.937, 1.151, 3.238], [9.338, 1.991, 6.081], [9.74, 10.415, 7.479], [8.027, 7.887, 2.058], [2.986, 6.529, 2.899], [7.891, 10.876, 0.617], [7.129, 10.567, 5.158], [8.593, 8.691, 10.327]]}}, "run_times": ["r²SCAN response to a field in our DFT code, 4 runs (104 atoms): 32 to 40 s each on one H100."]}